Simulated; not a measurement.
{"fragment": "Rh(hfac)", "formula": "RhC5HO2F6", "abbreviations": {"hfac": "hexafluoroacetylacetonate, C5HO2F6"}, "face": "Rh(111)", "about": "Part of a network of reactions for the thermal atomic layer deposition of Rh on itself. The slab was cut from the crystal at rev-vdW-DF2's lattice (a = 3.811 Å), and is 6.6 Å thick, with its lowest 50% of atoms held. In rev-vdW-DF2's tests of this slab with Cl, CO and an adatom, a finer k-mesh than the energies' moved an energy of adsorption by up to 0.01 eV (0.6%), a wider cell (where the site was the same) by 0.04 eV (2.1%), and more held layers by 0.06 eV (3.0%), where the percentages are of those energies' mean size. The clean slab has no moment in rev-vdW-DF2, but r²SCAN+rVV10 has a magnetic state that is 3 meV an atom lower, which isn't used.", "method": "Plane-wave PAW DFT. rev-vdW-DF2 made the structures and vibrations, from starts that learned potentials proposed, and r²SCAN+rVV10, optB88-vdW and RPBE are single points on those structures. optB88-vdW is close kin to rev-vdW-DF2, so their agreement shows little, and RPBE has no dispersion, so it binds large fragments too weakly. A star marks what is adsorbed. Each fragment is alone in its cell on a clean face, where a film that grows is crowded and rough. Energies are electronic, with no zero-point energy unless they say so. The slab is Rh100, with its lowest 50 atoms held, in a cell of 1.57 nm² by 25 Å, with a dipole correction. Its k-mesh is 2×2 shifted for structures and 3×3 for energies, which are extrapolated from a Gaussian smearing of 0.2 eV. Each energy had a search for lower electronic states. rev-vdW-DF2's also tested for a magnet, and the other methods have spin only where it found one. Free molecules and solids were relaxed in rev-vdW-DF2 too, in cells and meshes of their own, and each method has one cutoff for them and the slab. Atoms count as bonded within 1.22 times the sum of their covalent radii plus 0.1 Å, and hollows of different stacking aren't told apart. Wavenumbers are with the slab held still, so by the reduced mass the stretch of a bond to one of its atoms is too low, by up to about half where that atom is much the lighter.", "search": "The learned potential PET-MAD relaxed 112 starts, which were made by docking it at random sites. It then tried 96 changes to the lowest. Another learned potential relaxed 144 more starts. DFT relaxed 4 of the proposed structures.", "known_errors": ["Against 9 binding energies of H, O and small molecules on Ru, Rh and Ir, derived from measurements, the mean absolute error was 0.33 eV (29% of the mean size) in rev-vdW-DF2, 0.49 (43%) in r²SCAN+rVV10, 0.33 (29%) in optB88-vdW and 0.29 (25%) in RPBE. In rev-vdW-DF2, all of them were too strong. RPBE's error is mostly that of NH₃ and two alkanes, which it binds too weakly or not at all. In rev-vdW-DF2, 7 differences between them of over 0.2 eV (0.61 on average) were 25% off, and 100% had the right sign. So rev-vdW-DF2 missed our pass mark (0.2 eV and 25%, with differences under 50% off and 85% right in sign). Trends between faces are barely tested. No measured case had a halogen, a precursor or a large ligand, or was on Mo or a compound.", "In all 26 whole reactions that were checked against tabulated enthalpies (of metal halides, carbonyls and RuO₄), all four methods put the way from the gaseous precursor to the film too far uphill, by a mean 1.6 to 1.9 eV a molecule (47% to 57% of the mean size). Their spread doesn't show this error, and how it's shared among the steps is unknown.", "A random 75 early fragments were searched again, about three times as hard and from another seed. In rev-vdW-DF2 that found a state over 0.1 eV lower (3% of a mean formation energy) in 6 of them, by at most 0.8 eV. The larger ones among them had had about 50 to 65 starts on PET-MAD, where later ones have 112."], "first_starts_that_became_something_else_on_PET-MAD": {"Rh(CF3C(O)CC(CF3)O)* + H*": 3, "Rh(CF3C(O)CHC(CF)O)* + 2 F*": 3}, "formation_energy_eV": {"reaction": "Rh(solid) + 2 H2O(g) + 5 CH4(g) + 6 HF(g) → Rh(hfac)* + 14.5 H2(g)", "rev-vdW-DF2": 9.75, "r²SCAN+rVV10": 10.1, "optB88-vdW": 9.31, "RPBE": 13.01, "range": "3.70 eV, 35% of their mean size (0.79 eV without RPBE)", "signs": "agree"}, "in_rev-vdW-DF2": {"bonded": "Rh to 3 Rh; O to 2 Rh; C to 1 Rh (×2)", "bonds_to_the_slab_Å": {"Rh1–Rh(s)": [2.42, 2.45, 2.69], "O2–Rh(s)": [2.12, 2.33], "C3–Rh(s)": [2.09], "C4–Rh(s)": [2.21]}, "own_bonds_Å": {"O2–C3": 1.37, "C3–C4": 1.5, "C4–C6": 1.44, "Rh1–O7": 2.02, "C6–O7": 1.28, "C6–C8": 1.55, "C8–F9": 1.35, "C8–F10": 1.35, "C8–F11": 1.36, "C3–C12": 1.54, "C12–F13": 1.36, "C12–F14": 1.35, "C12–F15": 1.36}, "bader_charge_e": -0.7, "bader_charges_e": {"Rh1": 0.3, "O2": -0.93, "C3": 0.52, "C4": -0.09, "C6": 0.79, "O7": -1.07, "C8": 1.75, "F9": -0.64, "F10": -0.61, "F11": -0.64, "C12": 1.74, "F13": -0.64, "F14": -0.64, "F15": -0.61}, "work_function_eV": {"clean": 5.42, "with_it": 5.6}, "d_band_centre_of_the_bonded_atoms_when_clean_eV": -1.77, "largest_move_of_a_slab_atom_Å": 0.19, "wavenumbers_cm-1": "37 44 52 58 59 63 74 96 113 137 164 187 209 229 237 287 306 330 364 420 441 455 488 502 544 562 608 633 681 723 768 811 890 962 1033 1061 1073 1092 1103 1148 1173 1197 1371 1402 3037", "poses_and_their_eV_above_it_on_the_structures_mesh": [["Rh to 3 Rh; O to 2 Rh; C to 1 Rh (×2)", 0.0], ["Rh to 3 Rh; O to 2 Rh; C to 1 Rh (×2)", 0.02], ["Rh to 3 Rh; C to 1 Rh (×2); O to 1 Rh", 0.08]], "structure_Å": "Rh1 0.00 0.00 1.96; O2 -3.16 -2.22 1.77; C3 -4.25 -1.42 1.99; C4 -4.04 0.05 2.19; H5 -4.96 0.56 2.50; C6 -2.86 0.65 2.75; O7 -1.73 0.10 2.99; C8 -3.02 2.03 3.42; F9 -4.19 2.65 3.13; F10 -2.96 1.88 4.76; F11 -2.01 2.87 3.06; C12 -5.17 -2.03 3.07; F13 -6.35 -1.36 3.16; F14 -5.45 -3.33 2.85; F15 -4.57 -1.95 4.28; Rh(s) 0.42 -1.45 0.03; Rh(s) -0.97 0.98 -0.04; Rh(s) 1.70 0.91 0.09; Rh(s) -3.64 -3.74 0.07; Rh(s) -2.26 -1.44 0.01; Rh(s) -5.05 -1.41 0.06; Rh(s) -3.66 0.91 0.19"}, "run_times": ["a search for a fragment's poses with the learned potential PET-MAD (115 atoms): 892 s on 16 vCPUs (AMD EPYC).", "relaxations with a learned potential, and not DFT (115 atoms): 36 s on one shared H100.", "rev-vdW-DF2 relaxation of a slab, 5 runs (100 to 115 atoms): 59 to 2,168 s each on 16 vCPUs (AMD EPYC, Intel Xeon).", "rev-vdW-DF2 single point on a slab, with a search for lower electronic states, 4 runs (100 to 115 atoms): 37 to 1,173 s each on 16 vCPUs (AMD EPYC).", "r²SCAN+rVV10 single point on a slab, with a search for lower electronic states, 2 runs (100 to 115 atoms): 352 to 568 s each on 16 vCPUs (AMD EPYC).", "optB88-vdW single point on a slab, with a search for lower electronic states, 2 runs (100 to 115 atoms): 75 to 312 s each on 16 vCPUs (AMD EPYC, Intel Xeon).", "RPBE single point on a slab, with a search for lower electronic states, 2 runs (100 to 115 atoms): 57 to 371 s each on 16 vCPUs (AMD EPYC, Intel Xeon).", "rev-vdW-DF2 force constants of an adsorbate by finite differences in the DFT code, 3 runs (115 atoms): 1,192 to 1,631 s each on 16 vCPUs (AMD EPYC, Intel Xeon)."]}